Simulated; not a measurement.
{"formula": "BaOs(PO4)2", "space_group": "C2/m", "property": "orbital make-up of the electronic states", "method": {"name": "r²SCAN, with Löwdin's projections of the states", "program": "our DFT code", "known_error": "In our tests on 61 crystals, our DFT code and VASP agreed within 0.05 eV on a centre and 1 point on a share nine times in ten, but another choice of orbitals often changes a share by 10 to 60% of itself, and typically moves a centre by 0.1 eV, or by 0.3 for an early metal's d and 0.7 for a metal's p."}, "notes": ["Our DFT code projects the states on free atoms' orbitals, made orthogonal by Löwdin's method, and our own script averages over energy, so counts and shares are approximate.", "A shell's centre is the mean energy of the middle 80% of its filled states, over all its element's atoms, and its marks are the means around their 10% and 90% points. Its count includes its share of the bonds, so a formally empty shell has one too.", "What a shell has below the lowest energy that is counted, as in the 2s bands of N, O and F, is left out, so its count can be short.", "Energies are from the valence-band top, and states are counted down to −12 eV, or −17 for Ba 5p. A shell may have gaps between its marks, so its centre is a mean and needn't be a level. Weight in a distant band can pull a mark far out, and the centre too.", "The shares of the highest filled and the lowest empty state are means over any states that are degenerate with them. Those within 0.3 eV can differ, since a flatter band nearby can outweigh that state.", "The rest of the states lies in shells that aren't named, such as most elements' outer s, or in no orbital, as between the atoms. Most metals' empty p shells aren't projected on, so their neighbours' counts and shares take in part of that weight.", "The empty d shell of Ba is projected on for the shares, and not for the counts.", "The d shell of Ba is wide enough to take in part of the neighbours' states, so its weight in the filled states can be too high.", "These states are calculated without spin–orbit coupling, which would split Ba 5p and Os 5d.", "The remaining notes are on the crystal's structure and ground state.", "With spin–orbit coupling a gap in r²SCAN is usually too narrow, so it needn't be nearer the real one than the gap without.", "The magnetic orders were compared without spin–orbit coupling, which is strong on Os, and can change which is lowest.", "r²SCAN can choose the wrong magnetic order, or give one to a crystal that really has none."], "caution": "The crystal's structure or ground state is in some doubt; see the notes after the results.", "values": {"filled_shells": {"Ba 5p": {"electrons_per_atom": 6.0, "centre_eV": -12.32, "lower_mark_eV": -12.4, "upper_mark_eV": -11.2}, "Os 5d": {"electrons_per_atom": 5.6, "centre_eV": -3.69, "lower_mark_eV": -9.0, "upper_mark_eV": -0.3}, "P 3p": {"electrons_per_atom": 1.0, "centre_eV": -7.19, "lower_mark_eV": -9.1, "upper_mark_eV": -4.1}, "O 2p": {"electrons_per_atom": 5.0, "centre_eV": -5.05, "lower_mark_eV": -8.8, "upper_mark_eV": -2.7}}, "shares_within_0.3_eV_of_the_valence_band_top_percent": {"Os 5d": 73, "O 2p": 22, "P 3p": 1, "the rest": 3}, "shares_within_0.3_eV_of_the_conduction_band_bottom_percent": {"Os 5d": 72, "O 2p": 23, "P 3p": 2, "the rest": 2}, "shares_of_the_highest_filled_state_percent": {"Os 5d": 72, "O 2p": 24, "P 3p": 1, "the rest": 3}, "shares_of_the_lowest_empty_state_percent": {"Os 5d": 76, "O 2p": 19, "P 3p": 3, "Ba 5d": 1, "the rest": 2}}, "structure": {"cell": {"a": 8.129, "b": 5.242, "c": 7.807, "beta": 95.17}, "sites": [["Ba", "2a", 0, 0, 0], ["Os", "2c", 0, 0, 0.5], ["P", "4i", 0.3714, 0, 0.7026], ["O", "4i", 0.2404, 0, 0.5483], ["O", "4i", 0.3118, 0, 0.8804], ["O", "8j", 0.0188, 0.2585, 0.3122]], "relaxed_in": "r²SCAN", "starting_structure": "a calculated one, made by putting other elements into a structure from the Materials Project or the Crystallography Open Database and relaxing it with the learned potential PET-OMat"}, "ground_state": {"method": "r²SCAN", "program": "our DFT code", "energy_above_hull_meV_per_atom": 4, "magnetic_order": "antiferromagnetic"}, "notes_on_the_results": {"notes": ["The highest energy at which Ba 5p holds most of the states is −12.25 eV, and the next band begins 1.00 eV above that.", "The remaining notes are on the crystal's structure and ground state.", "Without a U, the gap in r²SCAN of a compound with moments on an open d shell can be several times too narrow.", "By the formula's charges, its Os has four 5d electrons, and in an octahedron spin–orbit coupling usually leaves such an ion with no moment (J = 0). So the real crystal may well have no moments on Os, and no order of them. In our tests K₂OsBr₆ and Ba₂YIrO₆ kept their moments even with the coupling, though both are really non-magnetic (Warzanowski et al., doi:10.1103/PhysRevB.108.125120, 2023; and Hammerath et al., arXiv:1707.06027, 2017)."]}, "run_times": {"this_property": ["Our DFT code, r²SCAN single point with density of states, 2 runs (24 atoms, 96 k-points, 588-point k-mesh for the density of states, spin-polarised): 2.3 to 2.7 min each on 16 vCPUs (Intel Xeon).", "Of these, the runs added for the analysis of the shells (methods run: r²SCAN) used 37 vCPU-minutes.", "Of these, the runs added for the analysis of the band edges (methods run: r²SCAN) used 43 vCPU-minutes.", "A calculation may also rest on runs that weren't added for it."]}}